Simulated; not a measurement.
{"formula": "Sc6GeAs2Se3", "space_group": "C2/m", "property": "plasma frequency and Fermi velocity", "method": {"name": "r²SCAN", "program": "The DFT code and BoltzTraP2 26.3.1", "known_error": "In our tests on 28 metals, its plasma frequencies missed the measured ones by 13% in the median and were mostly too high, most of all in the magnets Fe and FeSn, at 1.7 and 2.6 times the measured."}, "notes": ["BoltzTraP2 interpolated the bands from 1897 irreducible k-points. The sums over the Fermi surface are at 300 K, without spin–orbit coupling. The plasma frequency is Drude's, unscreened. All electrons are taken to have one mean free path λ, which isn't calculated. Correlations that make electrons heavier are left out."], "values": {"plasma_frequency_eV": 4.02, "rms_fermi_velocity_1e5_m_per_s": 6.41, "resistivity_times_mean_free_path_1e-16_ohm_m2": 19.9, "lowest_plasma_frequency_eV": 3.79, "highest_plasma_frequency_eV": 4.19, "resistivity_times_mean_free_path_along_best_axis_1e-16_ohm_m2": 18.6, "resistivity_times_mean_free_path_along_worst_axis_1e-16_ohm_m2": 21.9}, "structure": {"cell": {"a": 16.931, "b": 3.868, "c": 7.774, "beta": 103.67}, "sites": [["Sc", "4i", 0.162, 0, 0.0885], ["Sc", "4i", 0.1696, 0, 0.5758], ["Sc", "4i", 0.4979, 0, 0.7597], ["Ge", "2a", 0, 0, 0], ["As", "4i", 0.3332, 0, 0.6663], ["Se", "2c", 0, 0, 0.5], ["Se", "4i", 0.3323, 0, 0.1674]], "relaxed_in": "r²SCAN", "starting_structure": "a calculated one from the Alexandria database"}, "ground_state": {"method": "r²SCAN", "program": "dft", "energy_above_hull_meV_per_atom": 2, "magnetic_order": "none"}, "notes_on_the_results": {"notes": ["The plasma frequency is 4.19 eV along b, 4.08 at 31° from [101] and 3.79 at 10° from [10−1], with a root mean square of 4.02. On their own k-mesh, these sums have 0.31 states per eV and atom at the Fermi level.", "The resistivity times λ is 18.6 × 10⁻¹⁶ Ω m² along b, 19.5 at 24° from the normal to the ab plane and 21.9 at 2° from [10−1], with a harmonic mean of 19.9."]}, "run_times": {"this_property": ["r²SCAN single point with band energies, 7 runs (12 atoms, 200 k-points): from 17 s (bands at 86 k-points) to 81 s (bands at 1,897 k-points) on 16 vCPUs (AMD EPYC), summing to 3.5 min.", "BoltzTraP2, band interpolation and Boltzmann transport, 4 runs (12 atoms, 5 bands): from 4 s (86 irreducible k-points) to 18 s (1,897 irreducible k-points) on 4 vCPUs (AMD EPYC), summing to 32 s.", "Together these used 58 vCPU-minutes."]}}